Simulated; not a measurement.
{"formula": "SrCa2WN4", "space_group": "Pmn2_1", "property": "spin–orbit splittings at the band edges", "method": {"name": "r²SCAN with spin–orbit coupling", "program": "dft", "known_error": "In our tests on 11 semiconductors with no atom heavier than tellurium, r²SCAN's split-off energies were typically 5% under the measured ones (in Carrier and Wei, arXiv:cond-mat/0403409), while its gaps are usually too narrow, and its spin splittings have had only one test against measurement (Sakano et al., arXiv:1205.3005)."}, "notes": ["The bands, and so the gap, were made self-consistent with spin–orbit coupling, with no atom moved.", "Coordinates of k are in the reciprocal axes of the conventional cell.", "The remaining notes are on the crystal's structure and ground state.", "The gap in r²SCAN is typically 20 to 30% too narrow, by our tests."], "caution": "The crystal's structure or ground state is in some doubt; see the notes after the results.", "structure": {"cell": {"a": 7.8, "b": 6.479, "c": 5.544}, "sites": [["Sr", "2a", 0, 0.1552, 0], ["Ca", "4b", 0.245, 0.3265, 0.4922], ["W", "2a", 0, 0.8149, 0.4651], ["N", "2a", 0, 0.1023, 0.5287], ["N", "2a", 0, 0.7974, 0.1324], ["N", "4b", 0.2031, 0.6826, 0.5658]], "relaxed_in": "r²SCAN", "starting_structure": "a calculated one from the Alexandria database"}, "values": {"r²SCAN_gap_without_the_coupling_eV": 3.09, "r²SCAN_gap_with_the_coupling_eV": 3.09, "valence_top_at": "Γ", "conduction_bottom_at": "near k = (0, 0.15, 0)", "valence_spin_splitting_meV": 0, "valence_spin_splitting_coefficient_α_eV_Å": "under 0.05", "conduction_spin_splitting_meV": 4}, "ground_state": {"method": "r²SCAN", "program": "dft", "energy_above_hull_meV_per_atom": 18, "magnetic_order": "none"}, "notes_on_the_results": {"notes": ["Without the coupling, neither edge is a threefold level that lies clear of the other bands, so no split-off energy is given.", "Spins at the valence edge: the band's two branches lie within 1 meV of each other. Near Γ they have no splitting that is linear in k, or one with a coefficient under 0.05 eV Å. The fit gives about 0.009, which is too small to be resolved here.", "Spins at the conduction edge: the band's two branches lie 3.8 meV apart. The edge lies 0.141 Å⁻¹ from Γ, where time reversal makes them meet, and 75 meV lower than the band there. That is more than the splitting, so the edge has been moved by something else, and no linear coefficient describes it.", "The remaining notes are on the crystal's structure and ground state.", "The crystal lies 18 meV per atom above another structure of this formula, a measured one (COD 7222546) in space group Pbca."]}, "run_times": {"this_property": ["r²SCAN+SOC single point with band energies (16 atoms, 36 k-points, with a search for the band edges over many further k-points): 67 s on 16 vCPUs (AMD EPYC)."]}}